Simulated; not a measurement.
{"conductor": "Ir (fcc)", "grain_boundary": "asymmetric 52.2° boundary (3 -4 0)/(2 -11 10) (Σ75)", "guest": "S", "series": ["3.61 guests per nm² at the asymmetric 52.2° boundary (3 -4 0)/(2 -11 10) (Σ75) of Ir (fcc)"], "method_of_the_energies": "Plane-wave PAW DFT in our DFT code, at 0 K, without vibrations or spin–orbit coupling. The periodic cell has 247 atoms, and two boundaries about 16 Å apart, which an inversion makes alike. r²SCAN relaxed its atoms (to 0.015 eV/Å, on a coarser mesh, and without the program's test for saddles) and its third vector. The energies are single points on a mesh of 18 k-points in the whole zone, in a single layer along the normal, with a Gaussian smearing of 0.15 eV extrapolated to none, and with the search for lower electronic states on. Those in PBEsol and RPBE are on r²SCAN's structures, scaled evenly to each method's own bulk volume. The plane waves fade out smoothly around 570 eV in r²SCAN, 510 eV in PBEsol and 510 eV in RPBE. The segregation energy is the mean cost of moving a guest to the boundary from the perfect crystal, so a negative one favours the boundary. In the perfect crystal the guest has the lowest of 3 forms that r²SCAN relaxed, in holes that a learned potential proposed or in an atom's place. That cell is fixed, and has 144 sites and 70 k-points. Any of the host's atoms that are gained or lost count at the bulk's energy. The clean boundary has the same cutoffs and k-points.", "method_of_the_resistance": "Landauer transmission at zero bias between two semi-infinite perfect crystals, from plane-wave PAW DFT in our DFT code, in r²SCAN, PBEsol, LAK (the meta-GGA of Lebeda, Aschebrock and Kümmel) and PBEsol+SOC (with spin–orbit coupling), all on one structure. The junction's potential comes from a slab of 358 atoms, with about 15 Å or more of each crystal, k-points that span 38 Å or more, a Gaussian smearing of 0.1 eV and no search for lower electronic states. Each crystal's potential comes from a bulk run of its own. The plane waves fade out smoothly around 570 eV in r²SCAN, 510 eV in PBEsol, 570 eV in LAK and 510 eV in PBEsol+SOC. The conductance per area, G, is averaged over the electrons' energies at 300 K, with the atoms at rest, and is summed over 42 inequivalent k-points in r²SCAN, on a fixed mesh of 10×8. With G₁ and G₂ the perfect crystals' ballistic conductances, the specific resistance is 1/G − (1/G₁ + 1/G₂)/2, a formula that takes the arriving electrons' directions to be randomised. 1 fΩ m² is 10⁻¹⁵ Ω m². The junction is one boundary of the periodic cell, cut midway to the next on each side, and not relaxed again. The program's second, refined self-consistent run was left out.", "structure_found_by": "The clean boundary is the lowest that r²SCAN relaxed after a search on learned potentials. Each of its repeats was given 4 guests. 2 independent searches, and one more from their best, made 3,553 trials on the learned NEP89 and PET-MAD-XS, many with annealing, that varied the guests' places and the host's atoms. The learned PET-MAD ranked the best, and another learned potential annealed the lowest again. r²SCAN relaxed 8 candidates, and this is the lowest that ended soundly, as the relaxation's mesh ranked them. No larger repeat was tried, and the search kept the boundary to a layer about 10 Å thick. The host could rebuild, so the added resistance includes any change of the host's own form, and the segregation energy any gain that the clean boundary's search had missed.", "tests": "For three lone O and C atoms at such boundaries in Ru and Cu, finer meshes at the boundary changed the segregation energy by at most 0.025 eV (2.5%). A finer sum over k-points, with 15 Å of each crystal in place of 11, changed the added resistance by at most 3% of itself. Thicker grains weren't tested with a guest. Without one, grains about 1.7 times as thick changed the resistance by 7% in MoSi2, by 4% in Cu and by under 2% in seven other conductors. On 15 ordered grain boundaries in 11 conductors, 25 Å of each crystal in the slab changed the resistance by at most 0.5%. As a second code, SIESTA with TBtrans repeated 21 of our smaller general boundaries and faults in PBEsol, on the same structures and by the same formula. Of those, 9 had guests, and all were drawn at random. Our DFT code's whole resistance differed from SIESTA's by a median 0.9%, and by at most 19%.", "lab_check": "We found no usable measurement of what a known amount of an impurity adds to a boundary's resistance. On elemental metals' clean boundaries this method missed its lab check, as in earlier studies, since real polycrystals resisted up to several times as much. These energies haven't been compared with measurements.", "geometry": {"chosen": "At random, from the boundaries with unlike planes on the two sides that fit a small periodic cell, are turned by over 15° and lie over 10° from a symmetric one, leaving out those near Σ3 to Σ11. It stands for a general boundary, but isn't a draw from a real film's.", "lower grain": {"plane": "(3 -4 0)", "along_x": "[4 3 1]"}, "upper grain": {"plane": "(2 -11 10)", "along_x": "[5 0 -1]"}, "disorientation_deg": 52.2, "that_smallest_equivalent_rotation's_axis_from_the_boundary's_normal_deg": 90, "sigma": 75, "largest_strain_of_either_grain_in_the_plane_percent": 0.0, "r²SCAN_lattice_constants_A": [3.845, 3.845, 3.845]}, "doubts": ["Some of these results are doubtful; see the notes after them."], "guests_per_nm2": 3.61, "segregation_energy_eV": {"r²SCAN": -2.98, "PBEsol": -2.85, "RPBE": -2.67}, "resistance": {"r²SCAN": {"specific_resistance_fOhm_m2": 0.704, "conductance_per_fOhm_m2": 0.8344, "perfect_crystal's_ballistic_conductance_per_fOhm_m2": {"lower grain": 2.04, "upper grain": 2.01}, "percent_of_channels_reflected": {"lower grain": 59.1, "upper grain": 58.5}, "percent_that_must_reflect_for_want_of_a_channel_at_the_same_wavevector_of_this_cell": {"lower grain": 4.0, "upper grain": 3.0}, "change_in_the_resistance_on_every_other_k_point_percent": -0.5}, "PBEsol": {"specific_resistance_fOhm_m2": 0.678, "conductance_per_fOhm_m2": 0.8567, "perfect_crystal's_ballistic_conductance_per_fOhm_m2": {"lower grain": 2.06, "upper grain": 2.03}, "percent_of_channels_reflected": {"lower grain": 58.4, "upper grain": 57.8}, "percent_that_must_reflect_for_want_of_a_channel_at_the_same_wavevector_of_this_cell": {"lower grain": 4.0, "upper grain": 3.0}, "change_in_the_resistance_on_every_other_k_point_percent": -0.1}, "LAK": {"specific_resistance_fOhm_m2": 0.747, "conductance_per_fOhm_m2": 0.8004, "perfect_crystal's_ballistic_conductance_per_fOhm_m2": {"lower grain": 2.01, "upper grain": 1.97}, "percent_of_channels_reflected": {"lower grain": 60.1, "upper grain": 59.4}, "percent_that_must_reflect_for_want_of_a_channel_at_the_same_wavevector_of_this_cell": {"lower grain": 4.0, "upper grain": 3.0}, "change_in_the_resistance_on_every_other_k_point_percent": -0.9}, "PBEsol+SOC": {"specific_resistance_fOhm_m2": 0.719, "conductance_per_fOhm_m2": 0.8089, "perfect_crystal's_ballistic_conductance_per_fOhm_m2": {"lower grain": 1.95, "upper grain": 1.92}, "percent_of_channels_reflected": {"lower grain": 58.5, "upper grain": 57.9}, "percent_that_must_reflect_for_want_of_a_channel_at_the_same_wavevector_of_this_cell": {"lower grain": 4.0, "upper grain": 3.0}, "change_in_the_resistance_on_every_other_k_point_percent": 0.4}}, "its_range_across_methods_as_percent_of_their_mean": 9.6, "resistivity_that_one_such_boundary_across_a_line_every_10_nm_would_add_uOhm_cm": {"r²SCAN": 7.04, "PBEsol": 6.78, "LAK": 7.47, "PBEsol+SOC": 7.19}, "the_clean_boundary": {"r²SCAN_energy_J_m2": 1.83, "specific_resistance_fOhm_m2": {"r²SCAN": 0.587, "PBEsol": 0.573, "LAK": 0.616, "PBEsol+SOC": 0.612}}, "added_resistance": {"fOhm_m2": {"r²SCAN": 0.118, "PBEsol": 0.106, "LAK": 0.131, "PBEsol+SOC": 0.108}, "as_percent_of_the_clean": {"r²SCAN": 20.1, "PBEsol": 18.4, "LAK": 21.3, "PBEsol+SOC": 17.6}, "agreement": "Every method has the resistance rise.", "fOhm_m2_on_every_other_k_point": {"r²SCAN": 0.114, "PBEsol": 0.104, "LAK": 0.123, "PBEsol+SOC": 0.111}}, "the_boundary": {"about": "In r²SCAN, against the perfect crystal with as many atoms. An atom is disturbed if its dozen or so nearest neighbours lie, as a root mean square, over 0.27 Å from their places on either side. Those counts, the distances and the holes are of the host's atoms alone. A guest's neighbours reach to 1.25 times its shortest bond to another element, allowing for the atoms' sizes.", "guests": [{"height_over_the_boundary's_plane_A": 0.5, "neighbours_A": [["Ir", 2.21], ["Ir", 2.29], ["Ir", 2.31], ["Ir", 2.33]], "Voronoi_volume_A3": 15.8, "Bader_charge_e": -0.29}, {"height_over_the_boundary's_plane_A": 0.2, "neighbours_A": [["Ir", 2.3], ["Ir", 2.31], ["Ir", 2.38], ["Ir", 2.41]], "Voronoi_volume_A3": 16.4, "Bader_charge_e": -0.28}, {"height_over_the_boundary's_plane_A": 0.3, "neighbours_A": [["Ir", 2.27], ["Ir", 2.27], ["Ir", 2.36], ["Ir", 2.4]], "Voronoi_volume_A3": 15.4, "Bader_charge_e": -0.29}, {"height_over_the_boundary's_plane_A": 0.2, "neighbours_A": [["Ir", 2.25], ["Ir", 2.26], ["Ir", 2.28]], "Voronoi_volume_A3": 17.6, "Bader_charge_e": -0.24}], "the_guest_in_the_bulk": {"sort": "in an atom's place", "neighbours_A": [["Ir", 2.34], ["Ir", 2.35], ["Ir", 2.35], ["Ir", 2.35], ["Ir", 2.83], ["Ir", 2.83], ["Ir", 2.83], ["Ir", 2.83]], "Voronoi_volume_A3": 14.2, "Bader_charge_e": -0.19}, "with_the_guests": {"repeat's_area_A2": 110.9, "excess_volume_A3_per_A2": 0.89, "disturbed_atoms_per_nm2": 35.2, "thickness_of_their_layer_A": 7.0, "change_in_pairs_within_3.28_A_per_nm2": {"Ir–Ir": -32.5}, "shortest_distances_A": {"Ir–Ir": {"here": 2.43, "in_the_bulk": 2.72}}, "roomiest_hole's_distance_to_its_atoms_A": {"here": 2.88, "in_the_bulk": 1.92}}, "clean": {"repeat's_area_A2": 110.9, "excess_volume_A3_per_A2": 0.33, "disturbed_atoms_per_nm2": 36.1, "thickness_of_their_layer_A": 7.7, "change_in_pairs_within_3.28_A_per_nm2": {"Ir–Ir": -25.3}, "shortest_distances_A": {"Ir–Ir": {"here": 2.49, "in_the_bulk": 2.72}}, "roomiest_hole's_distance_to_its_atoms_A": {"here": 2.28, "in_the_bulk": 1.92}}}, "structure": {"repeat_in_the_plane_A": [[9.8028, 0.0, 0.0], [2.2622, 11.3109, 0.0]], "lower_crystal": {"fills_the_heights_below_A": 0.0, "vectors_A": [[0.7541, 3.7703, 0.0], [-9.0487, 3.7703, 0.0], [-2.6392, 0.5278, 0.3845]], "atoms_A": [["Ir", -6.221, 11.047, -0.192]]}, "atoms_between_A": [["Ir", 8.479, 0.262, 0.168], ["Ir", 9.991, 7.811, 0.175], ["Ir", 9.239, 4.029, 0.217], ["Ir", 7.352, 8.331, 0.575], ["Ir", 5.847, 0.793, 0.585], ["Ir", 6.605, 4.561, 0.591], ["Ir", 4.715, 8.857, 0.943], ["Ir", 3.955, 5.089, 0.97], ["Ir", 3.214, 1.322, 0.983], ["Ir", 1.319, 5.614, 1.339], ["Ir", 2.076, 9.393, 1.342], ["Ir", 0.568, 1.845, 1.358], ["Ir", 9.237, 9.921, 1.697], ["Ir", 8.487, 6.147, 1.712], ["Ir", 7.732, 2.375, 1.733], ["Ir", 5.84, 6.664, 2.097], ["Ir", 6.594, 10.455, 2.117], ["Ir", 5.087, 2.902, 2.127], ["Ir", 3.203, 7.202, 2.466], ["Ir", 3.963, 10.984, 2.505], ["Ir", 2.448, 3.419, 2.526], ["Ir", 10.364, 7.733, 2.859], ["Ir", 8.856, 0.198, 2.866], ["Ir", 9.619, 3.954, 2.885], ["Ir", 7.717, 8.247, 3.236], ["Ir", 6.223, 0.728, 3.272], ["Ir", 6.975, 4.491, 3.278], ["Ir", 5.077, 8.803, 3.62], ["Ir", 4.315, 5.001, 3.643], ["Ir", 3.578, 1.257, 3.683], ["Ir", 2.443, 9.32, 4.023], ["Ir", 1.701, 5.532, 4.045], ["Ir", 0.927, 1.772, 4.102], ["Ir", 9.586, 9.848, 4.353], ["Ir", 8.873, 6.066, 4.406], ["Ir", 8.108, 2.312, 4.433], ["Ir", 6.203, 6.601, 4.762], ["Ir", 6.964, 10.356, 4.825], ["Ir", 5.474, 2.84, 4.851], ["Ir", 3.583, 7.156, 5.133], ["Ir", 4.346, 10.891, 5.194], ["Ir", 2.817, 3.326, 5.28], ["Ir", 10.756, 7.64, 5.527], ["Ir", 9.254, 0.092, 5.575], ["Ir", 9.992, 3.898, 5.601], ["Ir", 8.082, 8.186, 5.911], ["Ir", 7.379, 4.435, 5.958], ["Ir", 6.607, 0.645, 5.977], ["Ir", 5.472, 8.738, 6.289], ["Ir", 4.701, 4.955, 6.3], ["Ir", 4.021, 1.16, 6.349], ["Ir", 2.826, 9.217, 6.753], ["Ir", 2.077, 5.519, 6.76], ["Ir", 1.342, 1.544, 6.839], ["Ir", 10.011, 9.678, 6.904], ["Ir", 9.195, 6.073, 7.044], ["Ir", 8.456, 2.213, 7.102], ["Ir", 6.555, 6.551, 7.419], ["Ir", 7.49, 10.313, 7.519], ["Ir", 5.865, 2.875, 7.587], ["Ir", 4.02, 7.08, 7.743], ["Ir", 3.157, 2.971, 8.147], ["Ir", 11.609, 11.233, 8.203], ["Ir", 11.041, 7.68, 8.372], ["Ir", 3.148, 0.313, 8.648], ["S", 9.441, 3.266, 8.844], ["Ir", 5.724, 8.897, 8.853], ["S", 6.332, 4.807, 8.895], ["S", 2.199, 4.868, 8.936], ["Ir", 6.965, 0.975, 9.068], ["S", 9.109, 6.655, 9.174], ["Ir", 9.581, 9.697, 9.378], ["Ir", 1.064, 1.634, 9.565], ["Ir", 3.543, 10.14, 9.798], ["Ir", 4.307, 4.848, 9.996], ["Ir", 4.71, 2.047, 10.106], ["Ir", 3.833, 7.55, 10.12], ["Ir", 7.292, 10.663, 10.247], ["Ir", 7.724, 8.008, 10.387], ["Ir", 7.952, 5.273, 10.618], ["Ir", 8.386, 2.619, 10.722], ["Ir", 11.106, 11.272, 10.815], ["Ir", 11.406, 8.552, 10.947], ["Ir", 2.018, 5.865, 11.113], ["Ir", 2.422, 3.177, 11.254], ["Ir", 2.785, 0.497, 11.308], ["Ir", 5.435, 9.089, 11.504], ["Ir", 5.746, 6.427, 11.633], ["Ir", 6.123, 3.701, 11.722], ["Ir", 6.525, 1.033, 11.804], ["Ir", 9.197, 9.662, 12.002], ["Ir", 9.547, 6.949, 12.13], ["Ir", 9.915, 4.288, 12.231], ["Ir", 0.518, 1.617, 12.339], ["Ir", 3.155, 10.225, 12.486], ["Ir", 3.506, 7.519, 12.697], ["Ir", 3.901, 4.837, 12.778], ["Ir", 4.272, 2.123, 12.852], ["Ir", 6.911, 10.753, 13.002], ["Ir", 7.309, 8.076, 13.131], ["Ir", 7.652, 5.389, 13.268], ["Ir", 8.037, 2.7, 13.385], ["Ir", 8.425, 0.007, 13.519], ["Ir", 11.054, 8.632, 13.655], ["Ir", 1.626, 5.941, 13.776], ["Ir", 2.015, 3.265, 13.887], ["Ir", 2.371, 0.56, 14.012], ["Ir", 5.025, 9.185, 14.185], ["Ir", 5.409, 6.508, 14.319], ["Ir", 5.775, 3.805, 14.398], ["Ir", 6.157, 1.123, 14.517], ["Ir", 8.789, 9.754, 14.694], ["Ir", 9.172, 7.055, 14.82], ["Ir", 9.551, 4.355, 14.941], ["Ir", 9.925, 1.672, 15.041], ["Ir", 2.765, 10.296, 15.183], ["Ir", 3.132, 7.614, 15.359], ["Ir", 3.519, 4.916, 15.447], ["Ir", 3.898, 2.212, 15.548], ["Ir", 6.537, 10.848, 15.696], ["Ir", 6.916, 8.164, 15.832], ["Ir", 7.289, 5.463, 15.95], ["Ir", 7.67, 2.767, 16.084], ["Ir", 8.047, 0.086, 16.208]], "upper_crystal": {"fills_the_heights_above_A": 16.272, "vectors_A": [[9.8028, 0.0, 0.0], [2.2622, 11.3109, 0.0], [0.377, -2.6895, 0.1282]], "atoms_A": [["Ir", -1.756, 0.086, 16.208]]}}, "notes_on_the_results": {"doubts": ["The host has changed its form, which the added resistance includes. With the guests taken out again, r²SCAN relaxes it to 3.91 eV a repeat above the clean form, where it has 0.663 fΩ m² against the clean form's 0.587."]}, "run_times": ["search for the boundary's low forms, on the learned potentials NEP89, PET-MAD-XS and PET-MAD, 3 runs: 3,955 to 3,974 s each on 32 vCPUs (AMD EPYC).", "anneals by molecular dynamics, and relaxations with a learned potential, and not DFT (247 atoms): 782 s on one shared H100.", "r²SCAN relaxation of a form of the boundary, in our DFT code, 8 runs (247 atoms): 252 to 810 s each on 32 vCPUs (AMD EPYC, AMD EPYC 9755, Intel Xeon).", "r²SCAN relaxation of the clean boundary, in our DFT code (239 atoms): 13 s on one H200.", "relaxations of the guest in the perfect crystal's holes, on the learned potential PET-MAD (145 atoms): 84 s on 32 vCPUs (Intel Xeon).", "r²SCAN relaxation of the guest in the perfect crystal, in our DFT code, 3 runs (144 to 145 atoms): 336 to 683 s each on 16 vCPUs (Intel Xeon 6975P-C, Intel Xeon Platinum 8488C).", "r²SCAN single point of the perfect supercell, in our DFT code, 2 runs (144 atoms): 12 to 70 s each on one H200.", "r²SCAN single point of the guest in the perfect crystal, in our DFT code (144 atoms): 113 s on one H100.", "PBEsol relaxation of the bulk, in our DFT code (1 atoms): 6 s on 16 vCPUs (AMD EPYC).", "PBEsol single point of the guest in the perfect crystal, in our DFT code (144 atoms): 64 s on one H100.", "PBEsol single point of the perfect supercell, in our DFT code (144 atoms): 47 s on one H200.", "RPBE relaxation of the bulk, in our DFT code (1 atoms): 9 s on 16 vCPUs (AMD EPYC).", "RPBE single point of the guest in the perfect crystal, in our DFT code (144 atoms): 70 s on one H100.", "RPBE single point of the perfect supercell, in our DFT code (144 atoms): 40 s on one H200.", "r²SCAN single point of the bicrystal with its guests, in our DFT code (247 atoms): 107 s on one H100.", "r²SCAN single points of the grains' perfect crystals, in our DFT code (1 atoms): 13 s on one H200.", "PBEsol single point of the bicrystal with its guests, in our DFT code (247 atoms): 65 s on one H100.", "PBEsol single points of the grains' perfect crystals, in our DFT code (1 atoms): 9 s on one H200.", "RPBE single point of the bicrystal with its guests, in our DFT code (247 atoms): 56 s on one H100.", "RPBE single points of the grains' perfect crystals, in our DFT code (1 atoms): 13 s on one H200.", "r²SCAN single point of the bicrystal, in our DFT code (239 atoms): 85 s on one H200.", "PBEsol single point of the bicrystal, in our DFT code (239 atoms): 45 s on one H200.", "RPBE single point of the bicrystal, in our DFT code (239 atoms): 49 s on one H200.", "r²SCAN transmission in our DFT code, 2 runs (354 to 358 atoms): 381 to 612 s each on one H100.", "PBEsol transmission in our DFT code (358 atoms): 320 s on one H100.", "LAK transmission in our DFT code (358 atoms): 663 s on one H100.", "transmission in our DFT code, with no result as it ran out of memory: 258 s on one H100.", "PBEsol+SOC transmission in our DFT code, in which at least one calculation stopped for want of memory, 2 runs: 6 to 854 s each on 32 vCPUs (AMD EPYC, Intel Xeon).", "PBEsol+SOC transmission in our DFT code, 2 runs (354 to 358 atoms): 4,566 to 4,890 s each on one H100.", "r²SCAN transmission in our DFT code (354 atoms): 348 s on one H200.", "PBEsol transmission in our DFT code (354 atoms): 281 s on one H200.", "LAK transmission in our DFT code (354 atoms): 348 s on one H200.", "transmission in our DFT code, with no result as it ran out of memory: 138 s on one H200.", "r²SCAN relaxation of the boundary with its guests taken out again, in our DFT code (239 atoms): 37 s on one H100."]}